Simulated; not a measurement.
{"formula": "Cs2RbBiCl6", "space_group": "P2_1/c", "property": "refractive index and optical absorption", "method": {"name": "r²SCAN+rVV10 by independent particles, moved to HSE06's gap, without excitons, local fields, phonons or spin–orbit coupling", "program": "dft", "known_error": "In our tests on 54 crystals with direct gaps over 1.2 eV, it missed the refractive index measured below the gap by 3% on average, while Abbe numbers were about a quarter too high, and absorption near the edge was often only half the measured."}, "notes": ["The onsets share the error of HSE06's gap. In our tests on 56 compounds of Tl, Pb or Bi, HSE06 without spin–orbit coupling missed the measured gap by 0.5 eV on average, and was usually too wide.", "Coordinates of k are in the reciprocal axes of the conventional cell.", "The remaining notes are on the crystal's structure and ground state.", "Without spin–orbit coupling, the gap in r²SCAN+rVV10 of a compound of Pb, Bi or Po can be far wider than the real one, as it is in PbTe and Bi₂Te₃.", "With spin–orbit coupling a gap in r²SCAN+rVV10 is usually too narrow, so it needn't be nearer the real one than the gap without."], "caution": "Some of these results are doubtful; see the notes after them.", "structure": {"cell": {"a": 7.621, "b": 8.342, "c": 13.735, "beta": 124.2}, "sites": [["Cs", "4e", 0.2802, 0.0752, 0.7519], ["Rb", "2a", 0, 0, 0], ["Bi", "2d", 0.5, 0, 0.5], ["Cl", "4e", 0.1834, 0.0229, 0.2689], ["Cl", "4e", 0.2431, 0.671, 0.0399], ["Cl", "4e", 0.3791, 0.219, 0.0459]], "relaxed_in": "r²SCAN+rVV10", "starting_structure": "a calculated one from the Alexandria database"}, "values": {"refractive_index_at_long_wavelengths": 1.74, "electronic_permittivity": 3.04, "refractive_index_at_589_nm": 1.78, "refractive_index_at_589_nm_by_polarisation": {"at 21° from a": 1.78, "at 13° from c": 1.78, "along b": 1.79}, "birefringence_at_long_wavelengths": 0.012, "birefringence_at_589_nm": 0.013, "abbe_number": 26, "onset_of_direct_absorption_at_1_per_μm_eV": 5.08, "onset_above_band_gap_eV": 0.06, "onset_of_direct_absorption_at_10_per_μm_eV": 5.18, "direct_absorption_at_589_nm_per_μm": 0, "efficiency_of_an_ideal_solar_cell_0.5_μm_thick_by_direct_absorption_percent": 0.0}, "ground_state": {"method": "r²SCAN+rVV10", "program": "dft", "energy_above_hull_meV_per_atom": 21, "magnetic_order": "none"}, "notes_on_the_results": {"notes": ["Every transition is moved up by 0.55 eV, which makes the least direct gap 5.06 eV, as in HSE06. The band gap in HSE06 is 5.02 eV, and without phonons nothing is absorbed between the two.", "The transition across r²SCAN+rVV10's least direct gap, at the zone-boundary point k = (0.5, 0, −1), is allowed: its Kane energy 2|p|²/m is 1.53 eV, as a mean over polarisations. That is summed over the 2 transitions within about 0.03 eV of the lowest. Another strong transition lies only 0.07 eV higher, and isn't counted.", "The polarisations' onsets lie close together: their spread, from where one reaches 1 per μm to where all do, is 0.06 eV.", "Up to 12 eV, the mean ε₂, smoothed by 0.1 eV, has peaks of 5.1 at 5.5 eV, 7.7 at 6.8 eV, 3.1 at 9.1 eV and 2.5 at 11.6 eV.", "Spin–orbit coupling, which is left out, narrows the least direct gap by 1.15 eV, and may move the onsets by as much.", "The remaining notes are on the crystal's structure and ground state.", "Learned potentials relaxed some other structures of this formula and put them higher, and DFT didn't calculate them, so one may still be lower."]}, "run_times": {"this_property": ["HSE06 single point with band energies (20 atoms, 8 k-points, bands at 6 k-points): 35 s on 32 vCPUs (Intel Xeon).", "r²SCAN+rVV10 single point with independent-particle optics (20 atoms, 24 k-points, 12-point k-mesh for the optics, 206 bands, k·p interpolation between the k-points): 42 s on 16 vCPUs (Intel Xeon).", "r²SCAN+rVV10 single point with independent-particle optics (20 atoms, 24 k-points, 1 k-point for the optics, 65 empty bands): 32 s on 16 vCPUs (Intel Xeon).", "Together these used 38 vCPU-minutes."]}}